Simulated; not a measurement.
{"formula": "LaFe2SiB", "space_group": "I4mm", "property": "relaxed structure and formation energy", "method": {"name": "r²SCAN", "program": "dft", "known_error": "On magnetic metals in our tests, it missed measured formation enthalpies by 0.08 eV per atom and volumes by 2% on average. Its competing phases and elements may have used any of our builds. Put on one zero, their energies agreed within 0.13 meV per atom in nine of ten, but about one magnetic run in fifty ended in another state."}, "notes": ["A learned potential took the relaxation's first steps, and DFT finished it. No distortion of lower symmetry was looked for, except any that an order of spins or orbitals brings, so the crystal may be unstable against one.", "The hull is built from a list of measured and predicted phases of these elements, in the same method. Most of those were relaxed by a learned potential and then loosely by DFT, which in a few left the potential's cell as it was.", "In our tests the cohesive energies of 22 transition metals missed by 0.4 eV per atom on average, and a compound carries its elements' errors in proportion.", "The states at the Fermi level are averaged over about 0.1 eV.", "Our list of phases has no other structure of this formula, so none was compared.", "r²SCAN puts the magnetic metals Cr, Fe and Co too low in energy beside many of their compounds, so one that has been made can seem unstable, most of all where that element is among its competing phases. In our tests, the formation energies of CoSb, Co₂P, Zr₂Co, HfCo₂, FeGe, FeSi and Cr₃Si lay about 0.1 to 0.2 eV per atom above measured ones, but those of Pt's alloys with Cr or Fe (CrPt₃, FePt, FePt₃ and Fe₃Pt) lay about as far below.", "r²SCAN can give a metal moments that are too large, or that the real one lacks, and can choose the wrong order."], "caution": "Some of these results are doubtful; see the notes after them.", "structure": {"cell": {"a": 3.664, "c": 11.565}, "sites": [["La", "2a", 0, 0, 0], ["Fe", "4b", 0, 0.5, 0.2277], ["Si", "2a", 0, 0, 0.3513], ["B", "2a", 0, 0, 0.652]], "relaxed_in": "r²SCAN", "before_relaxation": {"source": "a calculated one from the Open Quantum Materials Database", "space_group": "I4mm", "cell": {"a": 3.843, "c": 10.294}, "sites": [["La", "2a", 0, 0, 0], ["Fe", "4b", 0, 0.5, 0.2234], ["Si", "2a", 0, 0, 0.333], ["B", "2a", 0, 0, 0.6609]]}}, "values": {"formation_energy_eV_per_atom": -0.301, "energy_above_hull_meV_per_atom": 168, "cohesive_energy_eV_per_atom": 5.13, "band_gap_eV": 0.0, "states_at_fermi_level_per_eV_per_atom": 0.53, "unenhanced_sommerfeld_coefficient_mJ_per_K2_per_mol_of_atoms": 1.25, "density_g_per_cm3": 6.19, "volume_Å3_per_atom": 15.52, "magnetic_order": "antiferromagnetic", "kind_of_order_is_decided_in_this_method": false, "net_moment_μB_per_formula_unit": 0.0, "dimensions_of_bonding": 3, "is_polar": true, "nearest_neighbours_Å": {"Fe–B": 2.03, "Fe–Si": 2.32, "La–Si": 3.11}, "neighbours": {"La": "4 Si at 3.11 Å, 4 B at 3.13 Å, 4 Fe at 3.21 Å and 4 La at 3.66 Å [4 more Fe at 3.64 Å]", "Fe": "2 B at 2.03 Å (129° apart), 2 Si at 2.32 Å, 4 Fe at 2.59 Å and 2 La at 3.21 Å", "Si": "4 Fe at 2.32 Å and 4 La at 3.11 Å", "B": "4 Fe at 2.03 Å and 4 La at 3.13 Å [BFe₄La₄ square antiprism]"}, "shortest_distances_of_other_pairs_Å": {"Si–Si": 3.66}, "lowest_mixture_of_other_formulas": [{"formula": "Fe2B", "space_group": "I4/mcm", "share_of_atoms": 0.6, "formation_energy_eV_per_atom": -0.243, "structure_is_from": "the Materials Project"}, {"formula": "LaSi", "space_group": "Cmcm", "share_of_atoms": 0.4, "formation_energy_eV_per_atom": -0.809, "structure_is_from": "the Materials Project"}], "energy_above_that_mixture_meV_per_atom": 168}, "notes_on_the_results": {"notes": ["The formation energy is relative to double hcp La, ferromagnetic bcc Fe, diamond Si and α-rhombohedral B.", "The magnetic order is undecided, since the lowest states are too close to rank with confidence."]}, "run_times": {"relaxation_and_ground_state": ["The learned potential PET-OMat, first guess at the structure, which DFT may not use (5 atoms): 7 s on 4 vCPUs (AMD EPYC).", "r²SCAN single point, 25 runs: from 6 s (5 atoms, 400 k-points, light settings) to 29 s (10 atoms, 200 k-points, spin-polarised, light settings) on 4 vCPUs (Intel Xeon), summing to 6.5 min.", "r²SCAN single point, 7 runs (spin-polarised): from 12 s (20 atoms, 144 k-points, light settings) to 41 s (20 atoms, 400 k-points) on 16 vCPUs, summing to 2.5 min.", "r²SCAN relaxation, 4 runs (5 atoms, 512 k-points): from 10 s (2 steps) to 39 s (spin-polarised, 9 steps) on 4 vCPUs (Intel Xeon), summing to 90 s.", "r²SCAN relaxation, 6 runs (spin-polarised): from 10 s (10 atoms, 256 k-points, 7 steps) to 1.7 min (20 atoms, 400 k-points, 5 steps) on 16 vCPUs, summing to 3.9 min.", "r²SCAN single point with band energies (10 atoms, 800 k-points, bands at 149 k-points, spin-polarised): 72 s on 16 vCPUs (Intel Xeon).", "Together these used 2.6 vCPU-hours."]}}